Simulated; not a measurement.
{"material": "amorphous LaYO₃ on monolayer WS₂", "family": "amorphous insulators on monolayer channels", "design": {"channel": "WS2", "host": "Y", "guest": "La", "share": 0.5, "nitrogen": 0}, "what": "one periodic stack of partly crystallised LaYO₃ and monolayer WS₂, with two interfaces", "formula": "La21W12Y21H8O67S24", "method": "A stack is periodic, with one perfect trigonal prismatic sheet of 12 formula units between the two faces of a film of the insulator. The film was melted and quenched alone by the learned potential PET-MAD, with every mass set to 25 u, and four hydrogens on each face, which extra anions balance (two H₂O in an oxide). Restraints kept it within 21 Å, the anions apart, and each hydrogen on an anion near its face. That potential, with D3's dispersion, laid the sheet on the film and set the stack's height. Then r²SCAN+rVV10 relaxed its atoms for up to about eight steps at Γ, and r²SCAN at one other k-point lined up the sheet and the film's middle by the potentials at their atoms. The insulator's edges are medians over 6 cells of the glass alone, which PET-MAD quenched and r²SCAN relaxed. They are from PBE0 with 1/ε∞ of exact exchange, in one snapshot of PET-MAD's zero-point and 300 K vibrations. The sheet is cut from the 2H crystal, as r²SCAN+rVV10 relaxes that. Its edges are the free sheet's in HSE06, each moved as spin–orbit coupling moves r²SCAN's. The code is our DFT code, but for the crystal, the spin–orbit shifts and the glass's ε∞, which are VASP's.", "check_against_measurements": {"summary": "This method failed its check, against 20 barriers for holes by photoemission on MoS₂ and WS₂ of one or more layers. A change of insulator was 1.31 eV off (root mean square), where 0.5 was allowed and predicting no change gives 1.28. The values were 1.0 eV off, and the worst, one each of TiO₂ and ZnO, 2.5 eV. Three changes of channel on silica were 0.95 eV off, against 0.57. Six conduction edges by internal photoemission were from 0.4 eV too low to 1.4 eV too high. These figures are from before hydrogen was tethered to the anions in the melt. The channel's gap, which the barrier for electrons subtracts, is unchecked, as are the density, the permittivity and the bonds.", "properties": {}}, "caveats": ["The barriers rest on the dipoles of the film's faces, which the potential and the assumed amount of hydrogen set, and the standard errors leave that out. The potential feels no long-range field, and nothing keeps a film unpolarised. So a stack's barriers are for the film's middle, between faces whose own can differ by 2 eV. An insulator that is grown on a sheet may meet it quite differently, and its screening of the sheet's gap isn't included.", "A stack has a gap if r²SCAN gives it over 0.3 eV at its one k-point. The others are averaged in, and the mean is unsound if they are the majority.", "By our own rule, a cell is partly crystallised if its cations' strongest Bragg peak is over half a perfect crystal's. Glassy ones have 0.15 to 0.4 of it, and some lie between.", "The hybrid's gaps of these glasses can miss those of real films by about 2 eV either way. Silica's is 9.9 eV against a measured 8.9 (Afanas'ev and Stesmans, 2000).", "The quick quench leaves defects in some films, such as molecules of water, or silicon with under four anions."], "against_photoemission": "This very pair wasn't compared. In the check's Y₂O₃ on monolayer WS₂, the barrier for holes is 1.40 eV below one group's measured value. This design may miss by another amount.", "this_stack": {"electron_barrier_ev": 3.25, "hole_barrier_ev": 0.046, "r2scan_gap_at_one_k_point_ev": 1.27}, "mean_of_all_stacks": {"electron_barrier_ev": 3.255, "hole_barrier_ev": 0.04, "percent_with_a_gap": 100.0}, "partly_crystallised": true, "strongest_bragg_peak_of_the_cations": 0.513, "closest_pair_across_without_hydrogen": {"atoms": "S–O", "angstrom": 2.83}, "hydrogens_on_no_anion": 0, "quench_ps": 14.7, "structure_from_learned_potential": {"lattice_angstrom": [[10.97, 0.0, 0.0], [-5.485, 9.5, 0.0], [0.0, 0.0, 24.591]], "sites_fractional": [["W", 0.1634, 0.6526, 0.0532], ["S", 0.8285, 0.3183, 0.9903], ["S", 0.83, 0.3172, 0.1176], ["W", 0.3297, 0.985, 0.0534], ["S", 0.9954, 0.6514, 0.9897], ["S", 0.9976, 0.6538, 0.1172], ["W", 0.1625, 0.1514, 0.0533], ["S", 0.8287, 0.8182, 0.9892], ["S", 0.8285, 0.8189, 0.1161], ["W", 0.3274, 0.4836, 0.0533], ["S", 0.9966, 0.1526, 0.9893], ["S", 0.9961, 0.1518, 0.117], ["W", 0.4953, 0.8177, 0.0532], ["S", 0.1624, 0.4856, 0.9897], ["S", 0.1628, 0.4862, 0.1172], ["W", 0.4962, 0.3182, 0.0539], ["S", 0.1634, 0.9851, 0.9896], ["S", 0.163, 0.9855, 0.1168], ["W", 0.6637, 0.6518, 0.053], ["S", 0.3297, 0.318, 0.99], ["S", 0.3289, 0.3185, 0.117], ["W", 0.8302, 0.9855, 0.0534], ["S", 0.4949, 0.6502, 0.99], ["S", 0.4958, 0.65, 0.1151], ["W", 0.6628, 0.152, 0.0544], ["S", 0.3301, 0.819, 0.9894], ["S", 0.3308, 0.8191, 0.1168], ["W", 0.831, 0.4852, 0.0543], ["S", 0.4971, 0.1525, 0.9903], ["S", 0.4956, 0.1517, 0.1176], ["W", 0.9964, 0.8193, 0.0531], ["S", 0.6655, 0.4842, 0.9914], ["S", 0.6631, 0.486, 0.117], ["W", 0.9965, 0.3188, 0.0535], ["S", 0.6618, 0.9857, 0.9914], ["S", 0.6627, 0.9833, 0.1171], ["Y", 0.6476, 0.653, 0.8127], ["O", 0.6829, 0.9564, 0.5401], ["La", 0.8538, 0.1722, 0.497], ["La", 0.3678, 0.0925, 0.7431], ["La", 0.7407, 0.9005, 0.2658], ["O", 0.7396, 0.6582, 0.7284], ["O", 0.3943, 0.8946, 0.7396], ["O", 0.5706, 0.7616, 0.8706], ["Y", 0.3237, 0.0203, 0.4546], ["La", 0.4169, 0.235, 0.3313], ["O", 0.3811, 0.1897, 0.8337], ["La", 0.091, 0.912, 0.3216], ["O", 0.5848, 0.4858, 0.5383], ["O", 0.8357, 0.3092, 0.6987], ["O", 0.9112, 0.529, 0.5273], ["O", 0.2952, 0.5345, 0.5202], ["O", 0.9719, 0.6026, 0.742], ["O", 0.3664, 0.8062, 0.5665], ["O", 0.1932, 0.4895, 0.8511], ["Y", 0.1429, 0.6726, 0.532], ["O", 0.6153, 0.9386, 0.6463], ["La", 0.3318, 0.4153, 0.7048], ["O", 0.8596, 0.1236, 0.8006], ["Y", 0.8412, 0.0017, 0.6096], ["O", 0.8894, 0.7921, 0.2414], ["O", 0.4711, 0.9468, 0.4361], ["Y", 0.4184, 0.895, 0.2741], ["Y", 0.9544, 0.5199, 0.4004], ["O", 0.0007, 0.6652, 0.3295], ["O", 0.832, 0.7821, 0.4909], ["Y", 0.0157, 0.9876, 0.4789], ["O", 0.2324, 0.562, 0.7311], ["La", 0.6708, 0.056, 0.7319], ["O", 0.2742, 0.4493, 0.3698], ["O", 0.9243, 0.4412, 0.8466], ["O", 0.0898, 0.7597, 0.6187], ["O", 0.2857, 0.6879, 0.3143], ["O", 0.8298, 0.4634, 0.2309], ["Y", 0.7731, 0.2477, 0.2654], ["O", 0.6237, 0.0382, 0.2416], ["O", 0.444, 0.6206, 0.6363], ["O", 0.2067, 0.8374, 0.2358], ["La", 0.3786, 0.725, 0.8072], ["Y", 0.8075, 0.6439, 0.5585], ["O", 0.6918, 0.2535, 0.5597], ["Y", 0.7188, 0.7679, 0.4185], ["Y", 0.3793, 0.5522, 0.2906], ["La", 0.302, 0.3418, 0.8503], ["Y", 0.0803, 0.2767, 0.3237], ["O", 0.5021, 0.6678, 0.4471], ["O", 0.2195, 0.8022, 0.8499], ["La", 0.6215, 0.2902, 0.8589], ["Y", 0.5406, 0.0291, 0.5797], ["O", 0.0384, 0.0539, 0.5659], ["La", 0.0862, 0.5787, 0.2597], ["O", 0.8738, 0.8538, 0.8297], ["La", 0.3346, 0.4085, 0.4519], ["O", 0.801, 0.292, 0.4348], ["O", 0.4921, 0.7372, 0.2328], ["O", 0.5636, 0.8483, 0.3396], ["La", 0.968, 0.6604, 0.8314], ["O", 0.1809, 0.1524, 0.305], ["Y", 0.8842, 0.3954, 0.6129], ["O", 0.612, 0.2197, 0.7717], ["O", 0.9268, 0.2261, 0.5882], ["O", 0.5202, 0.4688, 0.2961], ["O", 0.8513, 0.9894, 0.6977], ["O", 0.8059, 0.7966, 0.3367], ["O", 0.1583, 0.6503, 0.4409], ["O", 0.8569, 0.1181, 0.305], ["O", 0.1115, 0.9504, 0.7172], ["Y", 0.7208, 0.4324, 0.728], ["O", 0.7568, 0.4942, 0.6361], ["La", 0.6671, 0.0716, 0.3804], ["O", 0.439, 0.0915, 0.645], ["La", 0.2777, 0.7208, 0.6631], ["Y", 0.5241, 0.318, 0.6108], ["O", 0.1762, 0.4221, 0.2565], ["Y", 0.6406, 0.7552, 0.6838], ["La", 0.0066, 0.3812, 0.7716], ["O", 0.8042, 0.783, 0.6211], ["O", 0.1031, 0.2423, 0.4809], ["Y", 0.9844, 0.0264, 0.7642], ["La", 0.1673, 0.3408, 0.575], ["O", 0.431, 0.2549, 0.4259], ["Y", 0.948, 0.746, 0.6848], ["O", 0.4278, 0.5138, 0.7877], ["O", 0.1179, 0.5195, 0.6072], ["O", 0.6011, 0.8166, 0.7631], ["La", 0.6441, 0.3556, 0.4775], ["Y", 0.3641, 0.7309, 0.4015], ["La", 0.7568, 0.9664, 0.8731], ["O", 0.6417, 0.2505, 0.3256], ["O", 0.5825, 0.0416, 0.8654], ["O", 0.4151, 0.1339, 0.5331], ["Y", 0.4929, 0.7076, 0.5475], ["O", 0.7257, 0.5022, 0.8147], ["O", 0.7568, 0.5401, 0.4054], ["O", 0.5346, 0.4759, 0.8859], ["O", 0.4994, 0.3439, 0.7012], ["O", 0.3026, 0.2702, 0.6206], ["O", 0.823, 0.0031, 0.4301], ["O", 0.1605, 0.2511, 0.767], ["La", 0.7575, 0.5729, 0.3085], ["O", 0.1509, 0.8884, 0.5121], ["La", 0.2111, 0.0106, 0.5967], ["O", 0.96, 0.4004, 0.3251], ["O", 0.3509, 0.9963, 0.3332], ["O", 0.1374, 0.9949, 0.4094], ["H", 0.4877, 0.7214, 0.194], ["H", 0.7964, 0.474, 0.1959], ["H", 0.1953, 0.8724, 0.2014], ["H", 0.916, 0.787, 0.2046], ["H", 0.5088, 0.9855, 0.891], ["H", 0.5416, 0.5392, 0.9144], ["H", 0.2609, 0.8995, 0.8604], ["H", 0.1141, 0.483, 0.8715]]}, "structure_after_r2scan": {"lattice_angstrom": [[10.97, 0.0, 0.0], [-5.485, 9.5, 0.0], [0.0, 0.0, 24.591]], "sites_fractional": [["W", 0.1273, 0.5946, 0.0513], ["S", 0.7923, 0.2608, 0.9889], ["S", 0.7933, 0.2609, 0.1171], ["W", 0.2932, 0.9276, 0.0519], ["S", 0.9596, 0.5939, 0.9876], ["S", 0.9633, 0.5987, 0.115], ["W", 0.1266, 0.0946, 0.0517], ["S", 0.7917, 0.7605, 0.9868], ["S", 0.7919, 0.7608, 0.1146], ["W", 0.292, 0.4274, 0.0523], ["S", 0.9599, 0.0957, 0.9879], ["S", 0.9592, 0.0933, 0.1158], ["W", 0.4594, 0.7607, 0.0521], ["S", 0.1251, 0.4263, 0.9882], ["S", 0.1261, 0.4284, 0.1163], ["W", 0.4596, 0.2607, 0.0527], ["S", 0.1275, 0.9286, 0.9874], ["S", 0.1257, 0.9279, 0.1153], ["W", 0.6255, 0.5941, 0.0513], ["S", 0.294, 0.2618, 0.9881], ["S", 0.2922, 0.2606, 0.1162], ["W", 0.7923, 0.9275, 0.0513], ["S", 0.4577, 0.5948, 0.9883], ["S", 0.4595, 0.5932, 0.1157], ["W", 0.626, 0.0945, 0.0533], ["S", 0.294, 0.7614, 0.9876], ["S", 0.293, 0.7606, 0.1158], ["W", 0.7947, 0.4284, 0.0531], ["S", 0.4605, 0.0949, 0.9886], ["S", 0.4585, 0.0937, 0.1168], ["W", 0.9597, 0.762, 0.0509], ["S", 0.6284, 0.4263, 0.9895], ["S", 0.6267, 0.4289, 0.1163], ["W", 0.9595, 0.2612, 0.0526], ["S", 0.6245, 0.9286, 0.9888], ["S", 0.6269, 0.9269, 0.1162], ["Y", 0.6672, 0.6655, 0.8175], ["O", 0.6849, 0.9676, 0.5431], ["La", 0.862, 0.1805, 0.4974], ["La", 0.3725, 0.1101, 0.7403], ["La", 0.7426, 0.8992, 0.2671], ["O", 0.742, 0.6749, 0.7313], ["O", 0.4078, 0.9122, 0.7424], ["O", 0.5823, 0.7576, 0.8801], ["Y", 0.3483, 0.0546, 0.4535], ["La", 0.4031, 0.2398, 0.3314], ["O", 0.3832, 0.1989, 0.8355], ["La", 0.0778, 0.9066, 0.3237], ["O", 0.6036, 0.5091, 0.5395], ["O", 0.8438, 0.33, 0.7002], ["O", 0.9201, 0.5502, 0.5279], ["O", 0.3416, 0.5609, 0.5254], ["O", 0.986, 0.6311, 0.7331], ["O", 0.3699, 0.8244, 0.5755], ["O", 0.2292, 0.5185, 0.8651], ["Y", 0.1526, 0.7005, 0.5329], ["O", 0.6334, 0.9679, 0.651], ["La", 0.347, 0.4384, 0.7037], ["O", 0.8754, 0.1482, 0.7993], ["Y", 0.8461, 0.0184, 0.6102], ["O", 0.8899, 0.7871, 0.2407], ["O", 0.5119, 0.9926, 0.4477], ["Y", 0.4313, 0.9063, 0.2789], ["Y", 0.9787, 0.5238, 0.4008], ["O", 0.017, 0.6694, 0.3313], ["O", 0.8383, 0.7982, 0.4821], ["Y", 0.027, 0.0047, 0.4732], ["O", 0.2414, 0.5857, 0.7377], ["La", 0.6795, 0.086, 0.7344], ["O", 0.2793, 0.3848, 0.3618], ["O", 0.992, 0.5095, 0.8429], ["O", 0.0694, 0.786, 0.6123], ["O", 0.3002, 0.6978, 0.3226], ["O", 0.8505, 0.4722, 0.2275], ["Y", 0.7767, 0.251, 0.2569], ["O", 0.6198, 0.0435, 0.234], ["O", 0.4434, 0.6491, 0.6486], ["O", 0.2209, 0.8532, 0.2419], ["La", 0.392, 0.7426, 0.8118], ["Y", 0.8244, 0.6784, 0.5564], ["O", 0.6953, 0.2751, 0.5655], ["Y", 0.7172, 0.808, 0.4139], ["Y", 0.3933, 0.5608, 0.3034], ["La", 0.3085, 0.3608, 0.8471], ["Y", 0.0881, 0.2672, 0.3126], ["O", 0.4888, 0.6654, 0.4226], ["O", 0.2589, 0.8472, 0.8563], ["La", 0.6155, 0.305, 0.8588], ["Y", 0.5458, 0.0478, 0.5809], ["O", 0.0264, 0.0481, 0.562], ["La", 0.1026, 0.5869, 0.2637], ["O", 0.8918, 0.8749, 0.8324], ["La", 0.352, 0.4278, 0.4515], ["O", 0.8194, 0.3073, 0.4359], ["O", 0.4895, 0.7382, 0.2378], ["O", 0.5918, 0.884, 0.341], ["La", 0.0083, 0.7133, 0.8205], ["O", 0.177, 0.1324, 0.2895], ["Y", 0.8917, 0.4196, 0.6123], ["O", 0.6182, 0.2423, 0.7726], ["O", 0.9353, 0.2459, 0.5897], ["O", 0.529, 0.4732, 0.2949], ["O", 0.8755, 0.9764, 0.6958], ["O", 0.8157, 0.8006, 0.339], ["O", 0.178, 0.6641, 0.4451], ["O", 0.8659, 0.1244, 0.2899], ["O", 0.1175, 0.9477, 0.7303], ["Y", 0.7318, 0.4555, 0.7276], ["O", 0.7702, 0.5229, 0.6376], ["La", 0.6726, 0.1144, 0.3777], ["O", 0.4391, 0.1039, 0.6463], ["La", 0.2667, 0.7405, 0.6684], ["Y", 0.5373, 0.3421, 0.6089], ["O", 0.2026, 0.4422, 0.2571], ["Y", 0.6453, 0.7836, 0.6934], ["La", 0.0191, 0.4063, 0.7696], ["O", 0.7535, 0.7822, 0.6152], ["O", 0.118, 0.2676, 0.4854], ["Y", 0.9986, 0.0447, 0.7669], ["La", 0.1786, 0.3696, 0.5742], ["O", 0.4585, 0.2809, 0.4246], ["Y", 0.9413, 0.7726, 0.6827], ["O", 0.4496, 0.5415, 0.7873], ["O", 0.1259, 0.5478, 0.6073], ["O", 0.6345, 0.8597, 0.7778], ["La", 0.6698, 0.3842, 0.4788], ["Y", 0.3817, 0.7834, 0.4049], ["La", 0.7541, 0.9776, 0.8679], ["O", 0.647, 0.2722, 0.3144], ["O", 0.5851, 0.0571, 0.8707], ["O", 0.4239, 0.1591, 0.5348], ["Y", 0.5161, 0.7319, 0.5658], ["O", 0.7519, 0.522, 0.8174], ["O", 0.7839, 0.5329, 0.4036], ["O", 0.5383, 0.4825, 0.8894], ["O", 0.5097, 0.3629, 0.7004], ["O", 0.3098, 0.2914, 0.6202], ["O", 0.8481, 0.0353, 0.4259], ["O", 0.175, 0.2691, 0.7654], ["La", 0.7606, 0.5585, 0.3124], ["O", 0.1674, 0.9128, 0.5065], ["La", 0.2212, 0.0367, 0.5916], ["O", 0.969, 0.3974, 0.323], ["O", 0.3938, 0.0026, 0.3504], ["O", 0.1657, 0.0356, 0.404], ["H", 0.4787, 0.7174, 0.1995], ["H", 0.819, 0.5059, 0.1976], ["H", 0.2041, 0.8963, 0.2109], ["H", 0.9258, 0.7855, 0.2052], ["H", 0.4868, 0.9949, 0.8804], ["H", 0.5424, 0.5685, 0.9032], ["H", 0.2867, 0.9462, 0.8565], ["H", 0.1401, 0.5196, 0.8698]]}, "definitions": "The barrier for holes is the channel's valence edge less the insulator's, and that for electrons is the insulator's conduction edge less the channel's. By our own rule, the glass's valence edge passes over one filled level for every 20 anions, which in oxides usually puts it 0.2 to 0.7 eV under the highest, and with nitrogen can put it further. Its conduction edge passes over up to as many empty levels that are spread over fewer than ten atoms.", "run_times": ["r²SCAN and HSE06 on the channel in our DFT code, 2 runs (3 to 12 atoms): 22 to 28 s each on 16 vCPUs (AMD EPYC, Intel Xeon).", "melt, quench and vibrations of the glass with PET-MAD, 6 runs (95 atoms): 1,310 to 1,797 s each on 4 vCPUs (AMD EPYC).", "r²SCAN relaxation of the glass in our DFT code, 6 runs (95 atoms): 314 to 618 s each on 16 vCPUs (AMD EPYC, Intel Xeon).", "levels of the glass in our DFT code, once with HSE06 and twice with dielectric-dependent PBE0, 6 runs (95 atoms): 247 to 301 s each on 16 vCPUs (AMD EPYC).", "melt and quench of the film with PET-MAD, 16 runs (117 atoms): 1,186 to 2,096 s each on 4 vCPUs (AMD EPYC).", "relaxation of the sheet on the film with PET-MAD and D3, 16 runs (153 atoms): 379 to 645 s each on 4 vCPUs (AMD EPYC).", "r²SCAN+rVV10 relaxation of the stack in our DFT code, 16 runs (153 atoms): 76 to 275 s each on 16 vCPUs (AMD EPYC, Intel Xeon)."]}